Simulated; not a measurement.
{"formula": "SrAgAlGe2", "space_group": "I-4m2", "property": "electric field gradients and quadrupole couplings", "method": {"name": "r²SCAN", "program": "dft", "known_error": "In our tests on 74 crystals, 83 quadrupole couplings of various elements lay typically 10% from the measured ones, and within 25% four times in five, though small ones can be far off."}, "notes": ["The gradients are for atoms at rest. Vzz is the tensor's principal value of largest size. A coupling is the size of eQVzz/h, for the isotope's tabulated quadrupole moment Q (Stone, IAEA, INDC(NDS)-0833, 2021)."], "caution": "Some of these results are doubtful; see the notes after them.", "structure": {"cell": {"a": 4.392, "c": 11.072}, "sites": [["Sr", "2a", 0, 0, 0], ["Ag", "2c", 0, 0.5, 0.25], ["Al", "2d", 0, 0.5, 0.75], ["Ge", "4e", 0, 0, 0.3841]], "relaxed_in": "r²SCAN", "starting_structure": "a calculated one from the Alexandria database"}, "values": {"sites": {"Sr": {"Vzz_1e21_V_per_m2": 1.28, "asymmetry": 0.0, "isotope": "87Sr", "quadrupole_coupling_size_MHz": 9.41, "highest_NQR_line_MHz": 1.57}, "Ag": {"Vzz_1e21_V_per_m2": -2.82, "asymmetry": 0.0}, "Al": {"Vzz_1e21_V_per_m2": -1.07, "asymmetry": 0.0, "Vzz_axis": "along c", "isotope": "27Al", "quadrupole_coupling_size_MHz": 3.8, "highest_NQR_line_MHz": 1.14}, "Ge": {"Vzz_1e21_V_per_m2": 8.69, "asymmetry": 0.58, "isotope": "73Ge", "quadrupole_coupling_size_MHz": 41.2, "highest_NQR_line_MHz": 6.67}}}, "ground_state": {"method": "r²SCAN", "program": "dft", "energy_above_hull_meV_per_atom": 67, "magnetic_order": "none"}, "notes_on_the_results": {"notes": ["By Löwdin's projections, Al's p orbital along the axis of Vzz holds 0.69 electrons, and the two across it 0.67 each on average. These counts move charge from anions to cations, so they compare only between sites with like neighbours, and to about 0.03 electron. In our tests an imbalance of under 0.2 electron followed the gradient poorly.", "At Sr, Ag and Ge, a coarser mesh of k-points may change the gradient by up to a quarter, or by 0.04 × 10²¹ V/m² where it is small."]}, "run_times": {"this_property": ["r²SCAN single point with electric field gradients, 2 runs (5 atoms): 17 s (1,600 k-points) and 40 s (4,000 k-points) on 4 vCPUs (AMD EPYC).", "r²SCAN single point (5 atoms, 864 k-points): 17 s on 4 vCPUs (AMD EPYC).", "Together these used 4.9 vCPU-minutes."]}}